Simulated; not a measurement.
{"formula": "Na2Cr2PaS6", "space_group": "C2/m", "property": "plasma frequency and Fermi velocity", "method": {"name": "r²SCAN", "program": "The DFT code and BoltzTraP2 26.3.1", "known_error": "In our tests on 28 metals, its plasma frequencies missed the measured ones by 13% in the median and were mostly too high, most of all in the magnets Fe and FeSn, at 1.7 and 2.6 times the measured."}, "notes": ["BoltzTraP2 interpolated the bands from 5710 irreducible k-points. The sums over the Fermi surface are at 300 K, without spin–orbit coupling. The plasma frequency is Drude's, unscreened. All electrons are taken to have one mean free path λ, which isn't calculated. Correlations that make electrons heavier are left out.", "In reality an actinide's 5f bands are much changed by spin–orbit coupling and by correlation, which are left out, so these figures are only a rough guide wherever those bands reach the Fermi level.", "These are the figures of the magnetic order that is given, and can change much with that order.", "The remaining notes are on the crystal's structure and ground state.", "Few compounds of Pa have been made, so a missing competing phase is likelier than usual.", "A partly filled 5f shell has several states in r²SCAN, and a calculation can end in one that is up to 0.1 eV per atom above the lowest, with another gap and another ranking of the magnetic orders.", "r²SCAN puts the filled 5f levels of protactinium too high and the empty ones too low, which can close a gap, and then makes its magnetic order unreliable.", "Without a U, r²SCAN can turn an insulating sulfide or selenide with moments into a metal, as r²SCAN did GaV₄S₈ in our tests, though most such metals had no gap in HSE06 either.", "r²SCAN can give a metal moments that are too large, or that the real one lacks, and can choose the wrong order."], "caution": "The crystal's structure or ground state is in some doubt; see the notes after the results.", "structure": {"cell": {"a": 6.329, "b": 11.037, "c": 7.063, "beta": 107.53}, "sites": [["Na", "4g", 0, 0.1642, 0], ["Cr", "4h", 0, 0.3341, 0.5], ["Pa", "2c", 0, 0, 0.5], ["S", "4i", 0.2877, 0, 0.2911], ["S", "8j", 0.2408, 0.1793, 0.7082]], "relaxed_in": "r²SCAN", "starting_structure": "a calculated one from the Alexandria database"}, "values": {"plasma_frequency_eV": 0.84, "rms_fermi_velocity_1e5_m_per_s": 1.22, "resistivity_times_mean_free_path_1e-16_ohm_m2": 98.5, "lowest_plasma_frequency_eV": 0.22, "highest_plasma_frequency_eV": 1.2, "resistivity_times_mean_free_path_along_best_axis_1e-16_ohm_m2": 52.5, "resistivity_times_mean_free_path_along_worst_axis_1e-16_ohm_m2": 829, "spin_polarisation_of_current_percent": 100}, "ground_state": {"method": "r²SCAN", "program": "dft", "energy_above_hull_meV_per_atom": 27, "magnetic_order": "ferromagnetic", "kind_of_order_is_decided_in_this_method": false}, "notes_on_the_results": {"notes": ["The plasma frequency is 1.20 eV along a, 0.80 along b and 0.22 normal to the ab plane, with a root mean square of 0.84.", "The resistivity times λ is 52.5 × 10⁻¹⁶ Ω m² along a, 98.1 along b and 829 normal to the ab plane, with a harmonic mean of 98.5.", "The mean plasma frequency is 0.84 eV for the majority spin and 0.00 eV for the minority spin, which add in squares. In these sums the two spins have 0.39 and 0.00 states per eV and atom. With one relaxation time, the current's spin polarisation is 100%, in favour of the majority spin.", "The remaining notes are on the crystal's structure and ground state.", "The ground state's moments on protactinium are the spins alone, without the orbital moments that spin–orbit coupling brings. The real moments on protactinium, and their order, may be quite different, or they may vanish.", "The magnetic order is undecided, since the lowest states are too close to rank with confidence."]}, "run_times": {"this_property": ["r²SCAN single point with band energies, 20 runs (11 atoms, 450 k-points, spin-polarised): from 18 s (bands at 257 k-points) to 2.1 min (bands at 656 k-points) on 16 vCPUs, summing to 14 min.", "BoltzTraP2, band interpolation and Boltzmann transport, 4 runs (11 atoms, 5 bands): from 3 s (110 irreducible k-points) to 12 s (1,969 irreducible k-points) on 4 vCPUs (AMD EPYC), summing to 21 s.", "BoltzTraP2, band interpolation and Boltzmann transport (11 atoms, 5 bands, 5,710 irreducible k-points): 1.9 min on 32 vCPUs (AMD EPYC).", "Together these used 4.8 vCPU-hours."]}}